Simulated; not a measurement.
{"formula": "BiSF", "space_group": "P3m1", "property": "band gap", "method": {"name": "HSE06, without phonons or spin–orbit coupling, but for the values that name the coupling", "program": "dft", "known_error": "In our tests on 56 compounds of Tl, Pb or Bi, HSE06 without spin–orbit coupling missed the measured gap by 0.5 eV on average, and was usually too wide."}, "notes": ["HSE06's band edges were sought on its k-mesh, at points where the ground state's bands lie at or near their edges, and where its own levels pointed to a narrower gap. So a place that symmetry doesn't fix is usually taken from those bands, and is only rough.", "The change that spin–orbit coupling makes to the gap is from HSE06 made self-consistent with it.", "In our tests on 16 gaps under 4 eV, HSE06 with the coupling was 0.2 eV narrower than measured on average, and it can be 1 eV narrower in an ionic crystal.", "Coordinates of k are in the reciprocal axes of the conventional cell."], "caution": "The crystal's structure or ground state is in some doubt; see the notes after the results.", "structure": {"cell": {"a": 4.012, "c": 4.305}, "sites": [["Bi", "1a", 0, 0, 0], ["S", "1b", "1/3", "2/3", 0.3455], ["F", "1c", "2/3", "1/3", 0.8399]], "relaxed_in": "r²SCAN+rVV10", "starting_structure": "a calculated one from the Alexandria database"}, "values": {"band_gap_eV": 2.12, "gap_type": "indirect", "valence_top_at": "near k = (0, 0.07, 0.5)", "conduction_bottom_at": "A", "least_direct_gap_eV": 2.19, "least_direct_gap_at": "A", "band_gap_with_spin_orbit_eV": 1.49, "gap_type_with_spin_orbit": "indirect, but nearly direct", "least_direct_gap_with_spin_orbit_eV": 1.51}, "ground_state": {"method": "r²SCAN+rVV10", "program": "dft", "energy_above_hull_meV_per_atom": 73, "band_gap_eV": 1.77, "band_gap_with_spin_orbit_eV": 1.19, "magnetic_order": "none"}, "notes_on_the_results": {"notes": ["At their nearest, the two edges' k-points lie 0.13 Å⁻¹ apart.", "The remaining notes are on the crystal's structure and ground state.", "The crystal's relaxation moved far from the starting structure."]}, "run_times": {"this_property": ["HSE06 single point with band energies, 2 runs (3 atoms): 5 s (144 k-points, bands at 2 k-points) and 6 s (4×4×4 k-mesh, bands at 3 k-points) on 16 vCPUs.", "HSE06+SOC single point with band energies (3 atoms, 4×4×4 k-mesh, bands at 3 k-points): 16 s on 16 vCPUs (AMD EPYC).", "Together these used 7.2 vCPU-minutes."]}}